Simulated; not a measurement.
{"formula": "Fe5Co", "space_group": "C2/m", "property": "electric field gradients and quadrupole couplings", "method": {"name": "r²SCAN", "program": "dft", "known_error": "In our tests on 74 crystals, none a known magnet or with a U, 83 quadrupole couplings lay typically 10% from the measured ones, but small ones can be far off, and in four salts with nearly degenerate d orbitals Fe's Mössbauer splittings were mostly 1.6 to 3 times too large."}, "notes": ["The gradients are for atoms at rest. Vzz is the tensor's principal value of largest size. A coupling is the size of eQVzz/h, for the isotope's tabulated quadrupole moment Q (Stone, IAEA, INDC(NDS)-0833, 2021). A site's number counts its element's sites in the structure's order.", "The gradients are those of the magnetic state, whose order, uneven filling of the orbitals or slight distortion can give a site a gradient or an asymmetry that the structure's symmetry forbids. Where it makes a site's atoms differ, the largest is given. An NQR line leaves out the hyperfine field of that order, which would split it.", "The remaining notes are on the crystal's structure and ground state.", "r²SCAN puts the magnetic metals Cr, Fe and Co too low in energy beside many of their compounds, so one that has been made can seem unstable, most of all where that element is among its competing phases.", "r²SCAN can give a metal moments that are too large, or that the real one lacks, and can choose the wrong order."], "caution": "Some of these results are doubtful; see the notes after them.", "values": {"sites": {"Fe1": {"Vzz_1e21_V_per_m2": 0.76, "asymmetry": 0.9}, "Fe2": {"Vzz_1e21_V_per_m2": 1.27, "asymmetry": 0.49}, "Fe3": {"Vzz_1e21_V_per_m2": -0.92, "asymmetry": 0.56}, "Co": {"Vzz_1e21_V_per_m2": 0.9, "asymmetry": 0.59, "Vzz_axis": "along b", "isotope": "59Co", "quadrupole_coupling_size_MHz": 9.15, "highest_NQR_line_MHz": 1.89}}}, "structure": {"cell": {"a": 9.03, "b": 2.843, "c": 5.699, "beta": 108.68}, "sites": [["Fe", "2a", 0, 0, 0], ["Fe", "4i", 0.3366, 0, 0.6653], ["Fe", "4i", 0.3347, 0, 0.1704], ["Co", "2c", 0, 0, 0.5]], "relaxed_in": "r²SCAN", "starting_structure": "a calculated one from the Alexandria database"}, "ground_state": {"method": "r²SCAN", "program": "dft", "energy_above_hull_meV_per_atom": 1, "magnetic_order": "ferromagnetic"}, "notes_on_the_results": {"notes": ["By Löwdin's projections, Co's d orbitals hold 7.78 electrons, and dxy + dx²−y² − (dxz + dyz)/2 − dz² is +0.01, with z along the axis of Vzz. These counts move charge from anions to cations, so they compare only between sites with like neighbours, and to about 0.03 electron. A positive imbalance makes Vzz more positive, but uneven p orbitals, which aren't counted, often outweigh it.", "At Fe1, Fe2 and Fe3, a coarser mesh of k-points may change the gradient by up to a quarter, or by 0.04 × 10²¹ V/m² where it is small.", "Where the asymmetry is near 1, Vzz's sign and axis say little."]}, "run_times": {"this_property": ["r²SCAN single point with electric field gradients, 2 runs (6 atoms, spin-polarised): 91 s (2,916 k-points) and 2.5 min (5,880 k-points) on 16 vCPUs (AMD EPYC).", "r²SCAN single point (6 atoms, 1,152 k-points, spin-polarised): 38 s on 16 vCPUs (AMD EPYC).", "Together these used 75 vCPU-minutes."]}}